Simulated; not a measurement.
{"formula": "Hf3ZrCu2", "space_group": "P4mm", "property": "Bader charges", "method": {"name": "r²SCAN, with Bader's analysis of the density", "program": "our DFT code", "known_error": "In our tests on over 100 crystals, our DFT code's and VASP's mean charges of an element differed by 0.01 e in the median, and by about 0.3 e at most, in perchlorates, where our DFT code's match a calculation with all the electrons."}, "notes": ["A Bader charge is not an oxidation state: in a salt it's usually smaller, and in an alloy it also counts how the atoms share the space.", "Our own script averages the atoms' charges, and gives any maximum of the density on a bond between two like atoms of a non-metal or metalloid to those atoms.", "Electrons between the atoms, as in an electride, count as an atom's unless the density has a maximum there.", "The values leave out spin–orbit coupling."], "caution": "Some of these results are doubtful; see the notes after them.", "values": {"mean_charges_e": {"Hf": null, "Zr": null, "Cu": -1.23}, "mean_basin_volumes_Å3": {"Hf": 18.1, "Zr": 17.7, "Cu": 19.0}, "electrons_outside_the_atoms_per_formula_unit": null}, "structure": {"cell": {"a": 3.17, "c": 11.177}, "sites": [["Hf", "1a", 0, 0, 0], ["Hf", "1a", 0, 0, 0.3083], ["Hf", "1b", 0.5, 0.5, 0.4952], ["Zr", "1b", 0.5, 0.5, 0.8087], ["Cu", "1a", 0, 0, 0.645], ["Cu", "1b", 0.5, 0.5, 0.1524]], "relaxed_in": "r²SCAN", "starting_structure": "a calculated one from the Open Quantum Materials Database"}, "ground_state": {"method": "r²SCAN", "program": "our DFT code", "energy_above_hull_meV_per_atom": 0, "magnetic_order": "none"}, "notes_on_the_results": {"notes": ["The density has maxima away from the nuclei, whose 0.48 electrons per formula unit belong to no atom.", "Some are so faint that a small change of the density could remove them. Hf has +0.70 e with them and about +0.58 without and Zr has +0.83 e with them and about +0.72 without, so these charges are not settled."]}, "run_times": {"this_property": ["Our DFT code, r²SCAN single point with Bader charges (6 atoms, 726 k-points): 58 s on 4 vCPUs (AMD EPYC)."]}}